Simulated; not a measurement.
{"formula": "Sr5Zn2Bi5", "space_group": "C2/m", "property": "orbital make-up of the electronic states", "method": {"name": "r²SCAN+rVV10, with Löwdin's projections of the states", "program": "our DFT code", "known_error": "In our tests on 61 crystals, our DFT code and VASP agreed within 0.05 eV on a centre and 1 point on a share nine times in ten, but another choice of orbitals often changes a share by 10 to 60% of itself, and typically moves a centre by 0.1 eV, or by 0.3 for an early metal's d and 0.7 for a metal's p."}, "notes": ["Our DFT code projects the states on free atoms' orbitals, made orthogonal by Löwdin's method, and our own script averages over energy, so counts and shares are approximate.", "A shell's centre is the mean energy of the middle 80% of its filled states, over all its element's atoms, and its marks are the means around their 10% and 90% points. Its count includes its share of the bonds, so a formally empty shell has one too.", "In our tests against measurement (in arXiv:1505.05245 and arXiv:2007.11150), r²SCAN put the d states of Zn and Cd 1.6 to 3.2 eV too high.", "Energies are from the Fermi level, and states are counted down to −17 eV. A shell may have gaps between its marks, so its centre is a mean and needn't be a level. Weight in a distant band can pull a mark far out, and the centre too.", "Densities of states are of both spins, and are converged to about 5%, except beside narrow peaks and in dips. Those at the Fermi level are averaged over about 0.1 eV, so beside a steep edge they take in its tail.", "The rest of the states lies in shells that aren't named, such as most elements' outer s, or in no orbital, as between the atoms. Most metals' empty p shells aren't projected on, so their neighbours' counts and shares take in part of that weight.", "The empty d shell of Sr is projected on for the shares, and not for the counts.", "The d shell of Sr is wide enough to take in part of the neighbours' states, so its weight at the Fermi level can be too high.", "These states are calculated without spin–orbit coupling, which would split Bi 6p."], "structure": {"cell": {"a": 16.94, "b": 4.6, "c": 13.025, "beta": 129.13}, "sites": [["Sr", "2a", 0, 0, 0], ["Sr", "4i", 0.3121, 0, 0.4076], ["Sr", "4i", 0.3772, 0, 0.1808], ["Zn", "4i", 0.3975, 0, 0.7663], ["Bi", "2c", 0, 0, 0.5], ["Bi", "4i", 0.0771, 0, 0.3267], ["Bi", "4i", 0.2993, 0, 0.8685]], "relaxed_in": "r²SCAN+rVV10", "starting_structure": "a calculated one from the Alexandria database"}, "values": {"filled_shells": {"Zn 3d": {"electrons_per_atom": 10.0, "centre_eV": -7.99, "lower_mark_eV": -8.1, "upper_mark_eV": -7.9}, "Bi 6s": {"electrons_per_atom": 1.8, "centre_eV": -11.09, "lower_mark_eV": -12.0, "upper_mark_eV": -8.4}, "Bi 6p": {"electrons_per_atom": 4.5, "centre_eV": -2.43, "lower_mark_eV": -4.6, "upper_mark_eV": -1.0}}, "states_at_the_fermi_level_per_eV_per_atom": 0.28, "mean_states_per_eV_per_atom_in_ranges_from_the_fermi_level": {"−1.5 to 0 eV": 0.31, "−0.3 to 0 eV": 0.28, "0 to 0.3 eV": 0.26, "0 to 1.5 eV": 0.48}, "shares_at_the_fermi_level_percent": {"Sr 4d": 49, "Bi 6p": 25, "Bi 6s": 3, "the rest": 23}, "states_at_the_fermi_level_per_eV_per_atom_of_its_element": {"Sr 4d": 0.33, "Zn 3d": 0.004, "Bi 6s": 0.022, "Bi 6p": 0.17}}, "ground_state": {"method": "r²SCAN+rVV10", "program": "our DFT code", "energy_above_hull_meV_per_atom": 90, "magnetic_order": "none"}, "notes_on_the_results": {"notes": ["Within 1.5 eV of the Fermi level the density of states, per eV and atom and averaged over about 0.1 eV, is highest (0.63) at +1.30 eV. Within 1.5 eV of the Fermi level it is lowest (0.080) at −0.40 eV."]}, "run_times": {"this_property": ["Our DFT code, r²SCAN+rVV10 single point with density of states, 2 runs (12 atoms, 8×8×8 k-mesh, 15×15×15 k-mesh for the density of states): 3.9 to 5.1 min each on 16 vCPUs.", "Of these, the runs added for the analysis of the shells (methods run: r²SCAN+rVV10) used 82 vCPU-minutes.", "Of these, the runs added for the analysis of the Fermi level (methods run: r²SCAN+rVV10) used 62 vCPU-minutes.", "A calculation may also rest on runs that weren't added for it."]}}